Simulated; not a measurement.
{"material": "amorphous Sb₃₇Ge₆Te₅₇", "family": "selector and phase-change alloys", "design": {"base": "Te", "second": "Ge", "second_percent": 6, "third": "Sb", "third_percent": 37, "fourth": null, "fourth_percent": 0}, "nominal_atomic_percent": {"Ge": 6.0, "Sb": 37.0, "Te": 57.0}, "method": "One cell of this glass, which learned potentials quenched from the melt and DFT then relaxed. One cell's values scatter about the glass's. The melts were cooled under a load, which was chosen to bring six trial glasses near their measured densities. So fast a quench leaves more disorder than a real glass has, and the composition may really crystallise or unmix. VASP then calculated the cells in r²SCAN+rVV10 at one k-point, without spin. A cell counts as relaxed if no force is over 0.15 eV/Å. A learned potential proposes how the ions follow a strain or a field, and directions in which it slides are pinned. That can leave one cell's modulus a fifth too high. The moduli are Voigt's averages, an upper bound. Neighbours are counted within 0.4 Å of the sum of their covalent radii but not across four-membered rings, and their means are over the atoms. The mean bond length averages each kind of bond's median. The formation energy is from the elements' crystals and molecules, whose runs had their own cutoff and k-meshes, with no correction. The electrons' responses are plain r²SCAN's. The spectrum is of independent electrons on a finer mesh, with the empty bands raised by HSE06's shift. Tauc's line is fitted where α is 100,000 to 400,000 per cm. The index is at 1550 nm, from that spectrum alone. The index leaves out the defects' absorption, below the Tauc gap or under 0.25 eV in r²SCAN. A nearly gapless cell's index can be a fifth from the others'.", "check_against_measurements": {"summary": "Against measurements on chalcogenide films and glasses, this method's mean error, and its root-mean-square error in a change, were: density 3% low and 4% (32 cases, and 1 with no value); Young's modulus 14% low and 20% (32 cases); index 7% high and 11% (18 cases); dielectric constant κ 4% high and 24% (8 cases, and 2 with no value); Tauc gap 22% low and 29% (27 cases). Over amorphous materials of all sorts, they were 1% high and 2% for 50 bond lengths, and 1% high and 13% for 53 coordination numbers. Between like materials the Tauc gap did no better than predicting no change. There were too few cases to judge dielectric constant κ. No formation energy or thermal conductivity was compared.", "properties": {"density": {"bar": "met", "least_change_taken_as_resolved": "10%"}, "Young's modulus": {"bar": "missed, with an error in a change of 20%, against a bar of 13% and 44% for predicting no change", "least_change_taken_as_resolved": "22%"}, "refractive index": {"bar": "missed, with an error in a change of 11%, against a bar of 3.5% and 22% for predicting no change", "least_change_taken_as_resolved": "13%"}, "mean bond length": {"bar": "missed, with an error in a change of 2.7% among films, against a bar of 2% and 22% for predicting no change", "least_change_taken_as_resolved": "4%"}, "mean coordination number": {"bar": "missed, with an error in a change of 13% (15% among films), against a bar of 10% and 69% for predicting no change", "least_change_taken_as_resolved": "17%"}}, "failed": {"Tauc gap, between like materials": "an error in a change of 29%, against a bar of 9% and 24% for predicting no change"}}, "atoms_in_the_cell": {"Ge": 6, "Sb": 36, "Te": 56}, "density_g_per_cm3": 5.805, "youngs_modulus_gpa": 21.103, "mean_coordination": 2.735, "mean_bond_length_angstrom": 2.882, "formation_energy_ev_per_atom": 0.03, "bulk_modulus_gpa": 17.836, "shear_modulus_gpa": 8.099, "failures": [], "structure_from_the_learned_potential": {"cubic_cell_side_angstrom": 14.886, "positions_angstrom": {"Ge": [[7.06, 13.943, 10.292], [0.88, 5.031, 0.965], [12.693, 0.242, 8.564], [5.826, 14.756, 1.557], [6.166, 12.391, 12.661], [14.465, 14.439, 14.635]], "Sb": [[6.577, 12.262, 7.422], [9.276, 2.475, 10.712], [7.351, 13.614, 4.997], [0.647, 8.855, 1.186], [9.442, 7.159, 8.628], [3.228, 0.645, 4.139], [12.902, 6.32, 13.449], [14.054, 1.588, 5.213], [12.13, 6.162, 2.594], [9.364, 14.049, 14.089], [4.378, 10.59, 9.739], [9.155, 7.792, 14.573], [9.821, 10.614, 5.786], [11.714, 0.877, 11.096], [14.658, 4.542, 9.03], [3.619, 5.591, 11.976], [10.909, 13.555, 3.001], [11.194, 9.457, 8.693], [7.215, 7.374, 10.899], [9.144, 6.389, 5.866], [5.52, 6.647, 6.256], [12.992, 12.15, 11.264], [6.58, 4.597, 13.801], [14.665, 13.044, 2.892], [4.839, 13.193, 3.49], [1.889, 7.939, 7.445], [2.804, 13.741, 7.996], [10.573, 3.966, 6.498], [13.105, 7.624, 7.534], [0.909, 2.779, 12.67], [3.015, 12.201, 1.285], [9.554, 10.336, 13.202], [4.913, 10.009, 1.086], [6.85, 2.92, 4.983], [5.515, 9.837, 3.979], [2.457, 12.719, 12.165]], "Te": [[0.088, 7.395, 9.787], [12.965, 4.524, 5.078], [9.775, 6.506, 12.151], [9.336, 5.02, 2.079], [0.619, 11.839, 14.261], [11.377, 1.237, 14.2], [6.093, 7.451, 13.631], [6.069, 4.364, 11.003], [7.976, 10.194, 10.87], [0.099, 1.507, 8.25], [4.044, 4.428, 7.141], [11.458, 12.427, 0.474], [4.355, 14.494, 10.259], [4.284, 10.449, 12.695], [0.985, 2.78, 2.681], [0.798, 13.958, 5.339], [7.506, 11.63, 14.83], [1.576, 11.209, 9.869], [4.583, 7.816, 9.326], [11.362, 5.134, 9.217], [12.126, 9.404, 11.366], [8.387, 11.412, 3.441], [7.428, 0.961, 12.254], [11.666, 0.437, 6.139], [1.435, 5.253, 6.408], [4.591, 0.7, 6.654], [3.798, 11.41, 6.708], [7.354, 4.148, 7.577], [5.1, 2.253, 2.333], [5.894, 5.371, 3.676], [10.007, 3.534, 13.354], [9.49, 13.187, 7.587], [8.352, 0.506, 1.509], [14.778, 9.539, 6.271], [7.288, 7.827, 3.044], [4.685, 14.311, 14.079], [12.621, 11.509, 4.082], [13.39, 12.561, 8.503], [11.177, 8.162, 4.871], [3.453, 7.947, 4.759], [13.166, 4.267, 0.536], [7.426, 9.573, 6.973], [13.37, 3.757, 11.571], [12.862, 0.781, 2.632], [8.186, 0.718, 8.177], [10.353, 13.22, 11.15], [3.225, 7.779, 0.812], [0.26, 0.116, 11.958], [0.724, 7.097, 13.491], [0.207, 6.752, 3.042], [3.844, 3.926, 14.273], [1.61, 10.726, 3.332], [2.299, 3.595, 10.28], [9.528, 2.912, 3.871], [1.834, 0.846, 0.894], [12.013, 8.369, 0.494]]}}, "structure_relaxed_by_dft": {"cubic_cell_side_angstrom": 15.07, "positions_angstrom": {"Ge": [[7.113, 14.164, 10.363], [0.959, 5.233, 1.309], [13.042, 0.361, 8.829], [5.929, 14.865, 1.494], [6.259, 12.589, 12.76], [14.671, 14.562, 14.917]], "Sb": [[6.825, 12.381, 7.552], [9.505, 2.475, 10.884], [7.129, 13.94, 5.12], [0.684, 8.99, 1.336], [9.601, 7.223, 8.742], [3.274, 0.57, 4.013], [13.153, 6.149, 13.642], [14.232, 1.667, 5.292], [12.19, 6.268, 2.511], [9.543, 14.307, 14.228], [4.514, 10.664, 9.7], [9.41, 7.861, 14.656], [9.935, 10.817, 5.755], [11.948, 0.896, 11.388], [15.002, 4.488, 9.119], [3.605, 5.676, 12.109], [10.785, 13.69, 3.058], [11.41, 9.487, 8.652], [7.345, 7.353, 11.06], [9.234, 6.514, 5.942], [5.532, 6.774, 6.449], [13.054, 12.281, 11.494], [6.568, 4.486, 13.903], [14.602, 13.389, 2.93], [4.893, 13.287, 3.406], [1.851, 8.119, 7.7], [2.963, 13.872, 7.959], [10.719, 4.039, 6.441], [13.282, 7.617, 7.519], [0.77, 2.955, 13.012], [2.887, 12.282, 1.308], [9.678, 10.482, 13.333], [4.873, 10.121, 1.216], [6.967, 3.155, 4.854], [5.528, 9.835, 4.075], [2.604, 12.767, 12.28]], "Te": [[14.992, 7.39, 9.899], [13.084, 4.487, 5.003], [9.978, 6.597, 12.218], [9.399, 5.275, 1.736], [0.685, 11.91, 14.365], [11.45, 1.391, 14.55], [6.216, 7.352, 13.762], [6.024, 4.371, 11.106], [8.147, 10.189, 11.012], [0.32, 1.446, 8.34], [4.299, 4.411, 7.311], [11.569, 12.7, 0.549], [4.387, 14.69, 10.276], [4.415, 10.559, 12.743], [1.294, 3.135, 3.123], [0.765, 14.121, 5.354], [7.687, 11.818, 14.885], [1.746, 11.334, 9.892], [4.648, 7.839, 9.385], [11.46, 5.088, 9.13], [12.388, 9.536, 11.313], [8.427, 11.633, 3.481], [7.553, 0.969, 12.339], [11.874, 0.56, 6.47], [1.56, 5.377, 6.688], [4.795, 0.623, 6.485], [3.965, 11.481, 6.762], [7.356, 4.02, 7.592], [5.123, 2.173, 2.221], [5.766, 5.554, 3.707], [10.1, 3.667, 13.485], [9.666, 13.226, 7.853], [8.439, 0.513, 1.49], [14.904, 9.679, 6.427], [7.286, 7.813, 3.0], [4.703, 14.376, 14.257], [12.637, 11.692, 4.067], [13.619, 12.821, 8.802], [11.191, 8.306, 4.893], [3.42, 8.017, 4.96], [13.487, 4.264, 0.744], [7.62, 9.69, 7.023], [13.455, 3.718, 11.644], [12.93, 0.78, 2.827], [8.329, 0.617, 8.238], [10.436, 13.418, 11.33], [3.251, 7.867, 0.929], [0.536, 0.216, 12.451], [0.689, 7.055, 13.574], [0.03, 6.994, 3.245], [3.796, 3.923, 14.377], [1.47, 10.874, 3.392], [2.283, 3.584, 10.572], [9.587, 3.233, 3.649], [1.612, 1.23, 1.072], [12.166, 8.376, 0.442]]}}, "run_times": ["melt and quench on a learned NEP in LAMMPS, and an anneal on PET-MAD-S 1.6, 6 runs (98 to 102 atoms): 1,286 to 1,448 s each on 4 vCPUs (AMD EPYC).", "r²SCAN+rVV10 relaxation in VASP, 5 runs (98 to 102 atoms): 607 to 1,788 s each on 16 vCPUs (AMD EPYC, Intel Xeon).", "r²SCAN response to a field in VASP, 2 runs (98 atoms): 6,485 to 14,029 s each on 16 vCPUs (AMD EPYC, Intel Xeon).", "r²SCAN+rVV10 elastic constants in VASP, 5 runs (98 to 102 atoms): 1,011 to 1,881 s each on 16 vCPUs (AMD EPYC, Intel Xeon).", "HSE06 levels in VASP, 3 runs (98 to 102 atoms): 153 to 337 s each on 16 vCPUs (AMD EPYC, Intel Xeon).", "r²SCAN optical spectrum in VASP, 3 runs (98 to 102 atoms): 430 to 505 s each on 16 vCPUs (AMD EPYC, Intel Xeon).", "r²SCAN response to a field in VASP, with no result: 123 s on 16 vCPUs (AMD EPYC)."]}